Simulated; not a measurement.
{"formula": "Ti2Co3Pt3", "space_group": "Pmmm", "property": "magnetocrystalline anisotropy and orbital moments", "method": {"name": "r²SCAN with spin–orbit coupling, in the projected form, by second variation, summed by tetrahedra", "program": "dft", "known_error": "On 20 ferromagnetic metals in our tests, given their measured structures and orders, it had the measured easy direction for 16 and the anisotropy constant within a factor of two for 10, but another order can reverse its sign. r²SCAN has no unique form for spins that can tilt. On 60 random magnets with small cells, in the DFT code but with smearing, older PAW data and coarser k-meshes, the spin–orbit part in its multicollinear form, which we trust less, differed from the projected form's by a median of 21%, and had the other sign for 6. In the projected form, second variation came within 10% of self-consistent runs for 56 of the 58 of those that had both."}, "notes": ["The anisotropy field is 2K/M, the magnetic hardness is √(K/μ₀M²), and the bound on the energy product is for a coercivity as large as that field.", "With so heavy an element, second variation can be a third off a self-consistent result.", "The anisotropy is for 0 K, and includes the dipolar energy. We haven't tested the orbital moments against measurements.", "An element's sites are numbered as they come in the structure.", "The remaining notes are on the crystal's structure and ground state.", "r²SCAN puts the magnetic metals Cr, Fe and Co too low in energy beside many of their compounds, so one that has been made can seem unstable, most of all where that element is among its competing phases.", "r²SCAN can give a metal moments that are too large, or that the real one lacks, and can choose the wrong order."], "structure": {"cell": {"a": 3.746, "b": 3.781, "c": 7.573}, "sites": [["Ti", "2q", 0, 0, 0.2374], ["Co", "1b", 0.5, 0, 0], ["Co", "1e", 0, 0.5, 0], ["Co", "1g", 0, 0.5, 0.5], ["Pt", "1d", 0.5, 0, 0.5], ["Pt", "2t", 0.5, 0.5, 0.242]], "relaxed_in": "r²SCAN", "starting_structure": "a calculated one from the Alexandria database"}, "values": {"anisotropy_constant_MJ_per_m3": 1.63, "anisotropy_energy_meV_per_magnetic_atom": 0.36, "easy_axis": "a", "hard_axis": "c", "direction_is_clear_of_the_k_point_error": true, "anisotropy_field_T": 14, "magnetic_hardness_parameter": 4.86, "bound_on_the_energy_product_kJ_per_m3": 17, "spin_magnetisation_T": 0.29, "orbital_moments_μB": {"spins along a": {"Ti": -0.008, "Co1": 0.021, "Co2": 0.052, "Co3": 0.075, "Pt1": 0.03, "Pt2": 0.015}, "spins along b": {"Ti": -0.016, "Co1": 0.045, "Co2": 0.026, "Co3": 0.05, "Pt1": 0.029, "Pt2": 0.012}}}, "ground_state": {"method": "r²SCAN", "program": "dft", "energy_above_hull_meV_per_atom": 6, "magnetic_order": "ferrimagnetic"}, "notes_on_the_results": {"notes": ["Spin–orbit coupling is added to the collinear state by second variation. In r²SCAN the spin moments within atomic spheres are Ti −0.52, Co1 1.34, Co2 1.32, Co3 1.66, Pt1 0.10, Pt2 0.05 μB. The magnetic atoms are taken to be those of Co1, Co2 and Co3.", "The easiest direction is a. Spins along b cost 0.364 meV per magnetic atom more, and along c, the hardest, 1.196. The barrier between the first two is K = 1.63 MJ/m³, to within about 0.13 from the k-points and how they are summed.", "In meV per magnetic atom, the energy along b less that along a is made of +0.347 from spin–orbit coupling in second variation with smearing, +0.013 from removing the smearing and +0.004 from the dipolar fields between the atoms (without a sample's shape). Half the change in each element's spin–orbit energy is Ti −0.012, Co +0.021, Pt +0.284. That splits what two elements cause together equally between them, and would add up to the first part if second order were exact.", "Orbital moments are means over a site's atoms, projected on orthogonalised (Löwdin) atomic orbitals, in second variation, and positive where parallel to the atom's spin.", "The dipolar part is summed over the spin density of the run without spin–orbit coupling. It leaves out each atom's field on itself, taking an atom to be all the points that lie nearest to it.", "In its projected form, r²SCAN sees the spin density only along the direction that is being tested, so a tilt of the spins away from that direction has no exchange field.", "The finest k-mesh has 13,230 points. The directions' energies are summed on it by tetrahedra, which have no smearing but converge more slowly with the k-mesh. The density, the spin and orbital moments and the elements' shares have a Gaussian smearing of 0.1 eV. The PAW data and the cutoff, of 627 eV, are the defaults of the DFT code."]}, "run_times": {"this_property": ["r²SCAN single point (8 atoms, 490 k-points, spin-polarised): 24 s on 8 vCPUs (Intel Xeon).", "NumPy and SciPy, dipolar sum over the spin density: 2 s on 8 vCPUs (Intel Xeon).", "r²SCAN single point with force-theorem magnetic anisotropy, continued from the converged state, 2 runs (8 atoms, 490 k-points, spin-polarised): 3.4 min (3,920-point k-mesh for the non-self-consistent bands) and 7.9 min (13,230-point k-mesh for the non-self-consistent bands) on 8 vCPUs (Intel Xeon).", "Together these used 94 vCPU-minutes."]}}